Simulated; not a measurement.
{"material": "amorphous Hf₆₀Si₂₁Al₁₉ oxide", "nominal_atomic_percent": {"Al": 6.54, "Hf": 20.65, "O": 65.58, "Si": 7.23}, "how_its_cells_were_made": "The learned potential PET-MAD-S 1.6 cooled 6 melts of about 99 atoms (starting temperature 4000 to 4400 K) at 88 to 96 K/ps, with its pressure corrected to DFT's, to 45% of their starting temperature, and then to 300 K in a few ps. VASP, in r²SCAN+rVV10 without spin, then relaxed each glass's atoms and volume at 0 K. Springs kept the hot anions from pairing. So fast a quench leaves more disorder than a real glass has, and the composition may really crystallise or unmix.", "cell": "Number 5 of 6. One cell's values scatter about the glass's.", "atoms_in_the_cell": {"Al": 6, "Hf": 21, "O": 65, "Si": 7}, "structure": {"method": "A learned potential's quench, last relaxed in r²SCAN+rVV10 by our DFT code.", "cubic_cell_side_angstrom": 10.773, "positions_angstrom": {"Al": [[2.15, 4.41, 5.33], [2.82, 4.31, 7.84], [8.3, 2.9, 8.07], [5.95, 6.79, 4.14], [9.76, 0.86, 10.16], [1.94, 0.47, 9.78]], "Hf": [[0.7, 7.12, 2.49], [2.8, 1.42, 4.1], [7.26, 9.95, 8.89], [10.23, 0.03, 2.83], [5.51, 4.52, 9.48], [8.38, 8.14, 3.12], [3.43, 7.27, 7.48], [0.0, 3.65, 9.45], [1.09, 3.82, 2.24], [7.06, 5.1, 1.71], [8.75, 6.78, 10.19], [5.84, 10.74, 2.75], [8.02, 3.17, 3.96], [4.9, 9.67, 5.87], [5.55, 2.02, 7.06], [4.39, 2.7, 1.38], [2.74, 5.95, 10.64], [0.05, 2.31, 5.92], [7.68, 1.92, 0.83], [8.05, 0.04, 5.69], [5.83, 8.03, 0.63]], "O": [[8.97, 9.86, 4.13], [1.73, 4.67, 9.2], [4.28, 0.96, 5.99], [4.11, 7.21, 0.33], [7.35, 8.21, 9.78], [3.65, 10.22, 4.06], [9.67, 0.98, 1.17], [0.21, 3.49, 0.6], [7.77, 0.28, 10.43], [4.3, 3.37, 7.98], [6.17, 3.05, 5.03], [8.57, 9.3, 7.03], [5.34, 9.71, 10.03], [7.47, 5.13, 3.69], [0.66, 9.4, 7.33], [2.88, 5.59, 6.55], [10.4, 5.17, 2.71], [2.63, 0.16, 8.22], [9.41, 1.65, 4.41], [7.27, 7.78, 4.64], [1.09, 5.63, 4.65], [4.65, 8.06, 4.35], [6.07, 6.82, 2.33], [5.63, 1.25, 8.98], [3.91, 4.21, 0.07], [7.66, 1.83, 6.78], [6.35, 3.45, 0.36], [5.1, 5.52, 4.92], [8.38, 3.53, 1.98], [1.17, 3.0, 4.27], [1.59, 0.74, 5.83], [4.53, 9.24, 1.94], [6.37, 10.42, 4.61], [7.11, 9.28, 1.91], [2.11, 5.45, 1.81], [1.27, 0.46, 3.17], [9.47, 10.36, 9.0], [6.36, 10.52, 7.08], [5.3, 4.05, 2.68], [6.61, 5.97, 10.55], [3.57, 3.49, 4.67], [9.37, 5.08, 9.53], [4.09, 5.83, 8.82], [4.6, 1.53, 3.09], [8.59, 6.71, 1.39], [2.91, 9.1, 6.39], [9.95, 3.17, 7.54], [7.32, 1.41, 2.77], [0.57, 1.54, 9.61], [10.21, 7.91, 9.43], [1.67, 3.42, 6.75], [10.35, 8.83, 2.24], [1.05, 7.21, 0.46], [5.13, 8.11, 7.16], [9.93, 0.56, 6.63], [6.84, 3.81, 8.19], [9.89, 7.05, 4.13], [2.13, 7.59, 9.05], [2.6, 2.53, 2.14], [1.19, 9.78, 10.38], [3.43, 1.02, 10.6], [9.57, 4.19, 5.06], [5.65, 1.05, 0.83], [8.85, 2.4, 9.74], [2.28, 8.07, 3.07]], "Si": [[9.97, 9.98, 7.52], [1.97, 10.33, 6.9], [0.92, 8.26, 9.96], [4.92, 0.49, 10.2], [3.67, 8.8, 3.27], [5.07, 4.05, 4.33], [10.26, 5.47, 4.32]]}}, "density": {"method": "The volume that VASP's r²SCAN+rVV10 gave after the learned potential's quench.", "known_error": "It was 4% from the measured density (root mean square) in 45 oxide glasses and dense films.", "g_per_cm3": 6.84}, "thermal_conductivity": {"method": "Calculated by the harmonic theory of Allen and Feldman, in r²SCAN+rVV10 without spin, by our plane-wave PAW DFT code. That relaxed the cell's atoms again at its volume, to 0.003 eV/Å, and found its force constants by perturbation theory, at 500 eV and Γ. They were interpolated to 4×4×4 wavevectors, with the long-ranged forces of the Born charges. A mode's diffusivity sums its couplings to the others by the heat flux, and we gave that sum's delta function a Gaussian's standard deviation of 1.3 meV, which is four spacings of the lower half of the modes. The modes have Bose–Einstein statistics, and the structure is frozen at every temperature. Anharmonicity, the long free paths of sound waves, any electrons' heat and a film's interfaces are left out.", "known_error": "It usually reads low, and it failed its check on films. For about 55 bulk oxide glasses at room temperature, it gave a median 0.8 of the measured value, and 0.65 to 1.1 for eight in ten. About a quarter of those were measured as diffusivities, which we multiplied by our own heat capacities. For 19 oxide and nitride films the median was 0.8 too, but that range was 0.5 to 1.6, and it predicted the changes between one laboratory's films no better than assuming none. In–Zn and In–Ga–Zn oxides read 0.45 to 0.75, and no oxide of Hf or Zr could be checked. Other temperatures are nearly unchecked, and the cold values can be much lower still, as Si₃N₄'s was at 100 K.", "at_300_k_w_per_m_k": 0.753, "along_x_y_and_z_at_300_k_w_per_m_k": [0.828, 0.763, 0.668], "by_temperature_w_per_m_k": {"100 K": 0.367, "150 K": 0.509, "200 K": 0.616, "250 K": 0.695, "300 K": 0.753, "400 K": 0.828, "500 K": 0.871, "600 K": 0.897}}, "dielectric_response": {"method": "Perturbation theory in r²SCAN+rVV10 by our DFT code, on a shifted 2×2×2 mesh, with the ions' part from the harmonic modes at Γ. One soft mode can dominate that part in a cell.", "known_error": "These weren't themselves checked against measurements. In 356 oxide cells both constants were a median 2% above those of a method in VASP, whose static constant erred by about 25% against measured oxides. That one was 1.6 to 1.8 times too high for five of nine films with much La or Zr, and only 0.4 to 0.6 of the four highest measured constants, those of Nb₂O₅, SrTa₂O₆, LaLuO₃ and a bismuth borate.", "electronic_dielectric_constant": 3.56, "static_dielectric_constant": 15.1, "mean_born_charges_e": {"Al": 2.93, "Hf": 4.82, "O": -2.19, "Si": 3.36}}, "run_times": ["r²SCAN+rVV10 relaxation, perturbation theory with a field and Allen–Feldman sums in our DFT code (99 atoms): 788 s on 16 vCPUs (AMD EPYC)."]}